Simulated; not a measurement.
{"formula": "Ti2CrPd9", "space_group": "P4/mmm", "property": "magnetic ground state among collinear orders", "method": {"name": "r²SCAN", "program": "dft", "known_error": "On metals of V to Ni other than oxides and halides in our tests, it told rightly whether a magnet has a net moment or is an antiferromagnet in 82 of 96, made strong magnets' net moments 14% too large on average, and gave moments to 13 of 22 that have no magnetic order. Its competing phases and elements may have used any of our builds. Put on one zero, their energies agreed within 0.13 meV per atom in nine of ten, but about one magnetic run in fifty ended in another state."}, "notes": ["The moments are spins alone, and a site's is that within a sphere whose radius is about 0.4 of its atom's shortest bond.", "Plain r²SCAN's moments in the antiferromagnetic metals that we tested were about right where the measured ones are large, but 1 to 2 μB too high where those are about 2 μB or less. Plain r²SCAN also gives moments, small or large, to many metals that have no magnetic order."], "caution": "Some of these results are doubtful; see the notes after them.", "values": {"magnetic_order": "antiferromagnetic", "kind_of_order_is_decided_in_this_method": false, "net_moment_μB_per_formula_unit": 0.0, "site_moments_μB": {"Ti": [0.12, -0.12], "Cr": [3.52, -3.52]}, "list_of_orders": [{"order": "parallel spins", "energy_meV_per_magnetic_atom": 0}, {"order": "the ground state's order (spins opposed in all of the Cr–Cr pairs at 3.90 Å and all at 11.67 Å)", "energy_meV_per_magnetic_atom": 0.8}, {"order": "spins opposed in all of the Cr–Cr pairs at 3.90 Å and none at 11.67 Å", "energy_meV_per_magnetic_atom": 3.3}, {"order": "spins opposed in 3/4 of the Cr–Cr pairs at 3.90 Å and none at 11.67 Å", "energy_meV_per_magnetic_atom": 3.6}]}, "structure": {"cell": {"a": 3.897, "c": 11.7}, "sites": [["Ti", "2g", 0, 0, 0.3299], ["Cr", "1a", 0, 0, 0], ["Pd", "1c", 0.5, 0.5, 0], ["Pd", "2e", 0, 0.5, 0.5], ["Pd", "2h", 0.5, 0.5, 0.3357], ["Pd", "4i", 0, 0.5, 0.1714]], "relaxed_in": "r²SCAN", "starting_structure": "a calculated one from the Alexandria database"}, "ground_state": {"method": "r²SCAN", "program": "dft", "energy_above_hull_meV_per_atom": 0}, "notes_on_the_results": {"notes": ["By their coarse meshes of k-points, the list's energies can be several meV off.", "The magnetic order is undecided, since the lowest states are too close to rank with confidence. One of them has a net moment of 3.4 μB per formula unit, and the values are for another. Spins are opposed in all of the Cr–Cr pairs at 3.90 Å and in none at 5.51 Å. The spins form alternating (111) layers, 2.7 Å apart.", "This is the lowest state found from seven collinear starts. The list's distances and energies, per Cr, are from rougher runs with fewer k-points, on the structure relaxed from parallel spins. With the two compared states relaxed and with the full k-points, this state lies 2.7 meV per Cr below parallel spins. The list leaves out further states, from +7.2 up.", "By our own fit to the orders' energies, the couplings compete. So a non-collinear order, which this search leaves out, is likely to be lower."]}}